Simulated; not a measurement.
{"formula": "CuAu5Al", "space_group": "Cmcm", "property": "relaxed structure and formation energy", "method": {"name": "r²SCAN", "program": "our DFT code", "known_error": "On alloys and other crystals with few anions or none in our tests, it missed measured formation enthalpies by 0.05 eV per atom and volumes by 1.5% on average. Its competing phases and elements may have used any of our builds. Put on one zero, their energies agreed within 0.13 meV per atom in nine of ten, but about one magnetic run in fifty ended in another state."}, "notes": ["A learned potential took the relaxation's first steps, and DFT finished it. No distortion of lower symmetry was looked for, except any that an order of spins or orbitals brings, so the crystal may be unstable against one.", "The values with spin–orbit coupling rest on a further run, with no atom moved. All the others leave it out. In our tests on six compounds, our DFT code and VASP differed by 0.01 eV per atom on average in the coupling's effect on the formation energy.", "The hull is built from a list of measured and predicted phases of these elements, in the same method. Most of those were relaxed by a learned potential and then loosely by DFT, which in a few left the potential's cell as it was.", "In our tests the cohesive energies of 22 transition metals missed by 0.4 eV per atom on average, and a compound carries its elements' errors in proportion.", "The states at the Fermi level are averaged over about 0.1 eV.", "A label such as Au1 counts that element's sites, in the structure's order.", "The formation energy is relative to fcc Cu, fcc Au and fcc Al.", "Our list of phases has no other structure of this formula, so none was compared."], "values": {"formation_energy_eV_per_atom": -0.115, "energy_above_hull_meV_per_atom": 57, "cohesive_energy_eV_per_atom": 3.63, "band_gap_eV": 0.0, "states_at_fermi_level_per_eV_per_atom": 0.25, "unenhanced_sommerfeld_coefficient_mJ_per_K2_per_mol_of_atoms": 0.58, "density_g_per_cm3": 15.09, "volume_Å3_per_atom": 16.9, "magnetic_order": "none", "formation_energy_with_spin_orbit_eV_per_atom": -0.127, "band_gap_with_spin_orbit_eV": 0.0, "states_at_fermi_level_with_spin_orbit_per_eV_per_atom": 0.26, "dimensions_of_bonding": 3, "is_polar": false, "nearest_neighbours_Å": {"Cu–Au": 2.56, "Au–Al": 2.61}, "neighbours": {"Cu": "9 Au (1 at 2.56, 4 at 2.67 and 4 at 2.97 Å)", "Au1": "1 Cu at 2.56 Å, 2 Al at 2.66 Å and 8 Au (4 at 2.82 and 4 at 2.88 Å)", "Au2": "2 Al at 2.61 and 2.92 Å, 2 Cu at 2.67 and 2.97 Å and 8 Au at 2.82 to 3.19 Å", "Al": "10 Au (4 at 2.61, 2 at 2.66 and 4 at 2.92 Å)"}, "shortest_distances_of_other_pairs_Å": {"Cu–Al": 3.46}, "lowest_mixture_of_other_formulas": [{"formula": "Cu2Au6Al", "space_group": "Fmmm", "share_of_atoms": 0.643, "formation_energy_eV_per_atom": -0.151, "structure_is_by_analogy": true}, {"formula": "Au4Al", "space_group": "P2_13", "share_of_atoms": 0.357, "formation_energy_eV_per_atom": -0.212, "structure_is_from": "the Materials Project"}], "energy_above_that_mixture_meV_per_atom": 57}, "structure": {"cell": {"a": 7.231, "b": 6.208, "c": 10.543}, "sites": [["Cu", "4c", 0, 0.3606, 0.25], ["Au", "4c", 0, 0.9475, 0.25], ["Au", "16h", 0.1984, 0.3634, 0.6106], ["Al", "4a", 0, 0, 0]], "relaxed_in": "r²SCAN", "before_relaxation": {"source": "a calculated one from the Alexandria database", "space_group": "Cmcm", "cell": {"a": 7.306, "b": 6.205, "c": 10.81}, "sites": [["Cu", "4c", 0, 0.3621, 0.25], ["Au", "4c", 0, 0.9452, 0.25], ["Au", "16h", 0.1993, 0.3632, 0.6103], ["Al", "4a", 0, 0, 0]]}}, "notes_on_the_results": {"notes": ["No lower state came from starting with parallel spins."]}, "run_times": {"relaxation_and_ground_state": ["The learned potential PET-MAD, first guess at the structure, which DFT may not use (14 atoms): 16 s on 4 vCPUs (Intel Xeon).", "Our DFT code, r²SCAN single point, 4 runs (14 atoms): from 12 s (144 k-points, light settings) to 32 s (144 k-points, spin-polarised, light settings) on 4 vCPUs, summing to 84 s.", "Our DFT code, r²SCAN single point (14 atoms, 384 k-points): 14 s on 16 vCPUs (Intel Xeon).", "Our DFT code, r²SCAN relaxation, 2 runs (14 atoms): 25 s (384 k-points, 4 steps) and 28 s (180 k-points, 8 steps) on 16 vCPUs (Intel Xeon).", "Our DFT code, r²SCAN single point with band energies (14 atoms, 192 k-points, bands at 187 k-points): 19 s on 16 vCPUs (Intel Xeon).", "Our DFT code, r²SCAN single point with density of states (14 atoms, 72 k-points, 576-point k-mesh for the density of states): 15 s on 16 vCPUs (Intel Xeon).", "Our DFT code, r²SCAN+SOC single point with density of states (14 atoms, 72 k-points, 576-point k-mesh for the density of states): 51 s on 16 vCPUs (Intel Xeon).", "Together these used 47 vCPU-minutes."]}}